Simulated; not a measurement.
{"formula": "GdRh", "space_group": "Pm-3m", "property": "relaxed structure and ground state", "method": {"name": "PBEsol", "program": "VASP 6.6.1", "in_general": "The crystal is relaxed with density functional theory in VASP, a plane-wave PAW code, using PBEsol, a GGA functional, with spin. DFT starts from a learned potential's guess (PET-MAD or PET-OMat) where that lies near the starting structure, and from the starting structure too where the guess goes far. A few collinear magnetic orders are tried wherever a moment survives, and the relaxation keeps the starting symmetry unless such an order lowers it. All this is at 0 K, for perfectly ordered crystals, without zero-point energy, spin–orbit coupling, a Hubbard U or long-range dispersion forces. VASP gives the energies, forces and stresses, and our own optimiser moves the atoms and the cell, with the stress corrected for the finite cutoff."}, "caution": "Some of these results are doubtful; see the notes after them.", "values": {"volume_Å3_per_atom": 19.75, "density_g_per_cm3": 10.94, "formation_energy_eV_per_atom": -0.736, "band_gap_eV": 0.0, "magnetic_order": "ferromagnetic", "net_spin_moment_μB_per_formula_unit": 7.02, "largest_atomic_spin_moment_μB": 6.95}, "structure": {"cell": {"a": 3.406}, "sites": [["Gd", "1a", 0, 0, 0], ["Rh", "1b", 0.5, 0.5, 0.5]], "relaxed_in": "PBEsol", "starting_structure": "a measured one from the Crystallography Open Database", "before_relaxation": {"space_group": "Pm-3m", "cell": {"a": 3.435}, "sites": [["Gd", "1a", 0, 0, 0], ["Rh", "1b", 0.5, 0.5, 0.5]]}}, "measured": ["Measured at an unlisted temperature: a = 3.435 Å (Zeitschrift für Metallkunde 64, 197, 1973; COD 1523669). The relaxed volume is 2.5% smaller."], "notes_on_the_results": {"notes": ["Relaxed GdRh: space group Pm-3m, 2 atoms in the primitive cell, 19.75 Å³ per atom, 10.94 g/cm³", "Neighbours: Gd has 8 Rh at 2.95 Å and 6 Gd at 3.41 Å. Rh has 8 Gd at 2.95 Å and 6 Rh at 3.41 Å.", "Formation energy: −0.736 eV per atom, from hcp Gd (space group P6_3/mmc, antiferromagnetic in PBEsol, unlike the real metal) and fcc Rh (space group Fm-3m).", "Magnetism: undecided, since the lowest states are too close to rank with confidence. One has opposed spins and no net moment, and the results here are for another, which is ferromagnetic, with a net moment of 7.02 μB per formula unit (μ₀M = 2.070 T). The moments within atomic spheres, whose radii are about 0.4 of each atom's shortest bond and so grow with it, are Gd 6.95, Rh −0.07 μB.", "No state is clearly lower than this one, of those found from four collinear starts. On the structure relaxed from parallel spins, rougher runs with fewer k-points give the states these energies in meV per Gd, by the share of Gd–Gd pairs that are opposed: 2/3 at 3.40 Å, −3.1; 1/3 at 3.40 Å, −1.6; parallel, 0; all at 3.40 Å, +3.2. With each relaxed and with the full k-points, the best other state lies 0.6 meV per Gd lower. That is within these runs' error, and here parallel spins are shown.", "Band gap (PBEsol): none, so it is a metal. The density of states at the Fermi level, averaged over about 0.1 eV, is 0.56 per eV per atom. Its spin polarisation is 0%."]}, "run_times": {"this_calculation": ["VASP, PBEsol single point, 6 runs (spin-polarised, light settings): from 14 s (2 atoms, 1,024 k-points) to 55 s (4 atoms, 8×8×8 k-mesh) on 16 vCPUs, summing to 3.1 min.", "The learned potential PET-OMat, finite-difference Hessian to precondition DFT's relaxation, 3 runs: from 10 s (2 atoms) to 10 s (4 atoms) on 4 vCPUs (AMD EPYC), summing to 30 s.", "VASP, PBEsol relaxation, 3 runs (spin-polarised): from 67 s (2 atoms, 1,024 k-points, 3 steps) to 5.7 min (4 atoms, 1,458 k-points, 4 steps) on 16 vCPUs, summing to 8.0 min.", "VASP, PBEsol single point with band energies (2 atoms, 2,916 k-points, bands at 118 k-points, spin-polarised): 33 s on 16 vCPUs (AMD EPYC).", "Together these used 3.1 vCPU-hours."]}}